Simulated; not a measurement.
{"guest": "Mo", "face": "C54-TiSi₂(131)", "about": "Mo in place of Si, from the face inwards. That bears on whether it gathers at the face of a growing film of TiSi2, or is buried in it. The face was cut from the crystal with a = 4.81, b = 8.27, c = 8.54 Å, with Si and Ti outermost.", "method": "Plane-wave PAW DFT in VASP 6.6.1, with its usual datasets at 450 eV. rev-vdW-DF2 made the structures, from the proposals of the learned potential PET-MAD. RPBE, BEEF-vdW and r²SCAN+rVV10 are single points on those, with all lengths scaled to each one's own lattice. The face is an ideal one, in a small cell with no other defect, and energies are electronic unless they say otherwise. The slab is Ti20Si40, 9.8 Å thick with its lowest 18 atoms held, in a cell of 0.74 nm² by 23.3 Å. Its k-mesh is 3×2 shifted for structures and 4×4 shifted for energies, which are extrapolated from a Gaussian smearing of 0.2 eV, and have a dipole correction. The slab's runs have no spin, and each state was tested for a magnet from one start in rev-vdW-DF2. Against rev-vdW-DF2's, lengths are +0.7% in RPBE, -0.1% in BEEF-vdW, -0.4% in r²SCAN+rVV10. The guest is counted from solid Mo, and the atom that it replaces from solid Si, which needn't be in equilibrium with this compound.", "search": "One Si atom was replaced in each of 4 of its planes. At each site, PET-MAD relaxed 32 starts up to 1.5 Å off the site, and DFT the lowest one or two that stayed within 2.4 Å of it and left the other atoms on theirs. Any structure in which whole planes of the film had slid was set aside, even if lower, since these values are for the unfaulted film. The guest may be lower between the atoms, on top of the face, or where a neighbour has filled the site, none of which is sought here, and nor is any barrier.", "known_errors": ["Our check against measurements, mostly quoted ones, had only lone atoms in pure metals, with no halogen and only two on a lattice site. It added the interstitials' zero-point energies. For the deepest H's energy against the enthalpy of solution in the bulk, in 14 cases (H), rev-vdW-DF2 was off by a mean 0.11 eV (24% of their mean size), and by 21% in the changes between them, which met our mark. The first figure is 42% in RPBE, 52% in BEEF-vdW and 23% in r²SCAN+rVV10. For the face's state against the deepest, beside the enthalpy of segregation, in 15 cases (C, S, Si and H), rev-vdW-DF2 was off by a mean 0.29 eV (23% of their mean size), and by 56% in the changes between them, which missed our mark. The first figure is 25% in RPBE, 25% in BEEF-vdW and 30% in r²SCAN+rVV10. Those on a lattice site were off by 0.70 eV (50%) and 0.75 eV (79%), against measurements that we had marked beforehand as weak.", "In random samples, the differences between a case's states and tops moved by a mean 0.01 eV (1% of their mean size) and at most 0.10 eV, in 174 cases, with two more k-points each way in rev-vdW-DF2. Lone atoms' formation energies then moved by a mean 0.01 eV (1% of their mean size) and at most 0.14 eV, in 171 cases. The Bader charges' grid wasn't tested.", "Our DFT code, a second code with its own datasets, differed on the energies between states and tops by a mean 0.02 eV (1% of their mean size) and at most 0.14 eV, in 122 cases, and in r²SCAN+rVV10 by a mean 0.02 eV (1% of their mean size) and at most 0.15 eV, in 122 cases. It didn't repeat the formation energies.", "On lattice sites, a larger slab moved those differences in rev-vdW-DF2 by a mean 0.11 eV (13% of their mean size) and at most 0.53 eV, in 18 cases, and the formation energies by a mean 0.09 eV (5% of their mean size) and at most 0.59 eV, in 20 cases.", "Between the atoms, a larger slab moved those differences in rev-vdW-DF2 by a mean 0.08 eV (4% of their mean size) and at most 0.37 eV, in 9 cases, and the formation energies by a mean 0.05 eV (4% of their mean size) and at most 0.20 eV, in 9 cases.", "With three times the starts, on the same potential, 1 of 119 states and 1 of 15 tops were new or over 0.05 eV lower."], "sites": [{"site_under_the_outermost_atoms_Å": 0.0, "the_guest_lies": "in the site", "formation_energy_eV": {"rev-vdW-DF2": 1.71, "RPBE": 1.62, "BEEF-vdW": 1.65, "r²SCAN+rVV10": 1.79, "range": "0.17 eV, 10% of their mean size", "signs": "agree"}, "energy_over_that_at_4.6_Å_eV": {"rev-vdW-DF2": 0.02, "RPBE": -0.02, "BEEF-vdW": -0.04, "r²SCAN+rVV10": 0.03, "range": "0.07 eV, of values near zero", "signs": "too near zero to tell"}, "in_rev-vdW-DF2": {"move_off_the_site_Å": 0.23, "height_over_the_clean_face's_outermost_atoms_Å": -0.18, "nearest_neighbours_Å": {"Ti": [2.51, 2.54, 2.56, 2.94], "Si": [2.62, 2.64, 2.7, 2.81, 3.06]}, "bader_charge_e": -0.27, "largest_move_of_a_film_atom_Å": 0.14, "it_and_its_neighbours_Å": "Mo 0.00 0.00 -0.18; Ti 0.93 2.29 -0.63; Ti -1.20 0.52 -2.35; Ti -1.19 -2.22 -0.63; Si -2.60 -0.12 0.10; Si 1.47 -2.16 -0.53; Si 1.56 0.50 -2.32; Si -1.72 2.20 -0.46; Ti 2.94 -0.11 -0.07; Si 0.22 -1.57 -2.80"}}, {"site_under_the_outermost_atoms_Å": 0.5, "the_guest_lies": "in the site", "formation_energy_eV": {"rev-vdW-DF2": 0.82, "RPBE": 0.75, "BEEF-vdW": 0.75, "r²SCAN+rVV10": 0.79, "range": "0.07 eV, 9% of their mean size", "signs": "agree"}, "energy_over_that_at_4.6_Å_eV": {"rev-vdW-DF2": -0.87, "RPBE": -0.9, "BEEF-vdW": -0.94, "r²SCAN+rVV10": -0.96, "range": "0.09 eV, 10% of their mean size", "signs": "agree"}, "in_rev-vdW-DF2": {"move_off_the_site_Å": 0.37, "height_over_the_clean_face's_outermost_atoms_Å": -0.51, "nearest_neighbours_Å": {"Si": [2.46, 2.65, 2.67, 2.84, 2.88, 2.97], "Ti": [2.56, 2.7, 2.79, 2.98]}, "bader_charge_e": -0.07, "largest_move_of_a_film_atom_Å": 0.28, "it_and_its_neighbours_Å": "Mo 0.00 0.00 -0.51; Si -0.40 -2.34 0.10; Ti 0.92 -1.55 -2.33; Si 1.45 2.19 -0.11; Si -2.66 0.28 -0.51; Ti -1.26 2.34 -0.07; Ti -1.17 0.88 -2.89; Si -1.75 -1.51 -2.16; Si 1.53 0.87 -2.78; Si 2.09 -2.03 0.05; Ti 2.97 0.20 -0.62"}}, {"site_under_the_outermost_atoms_Å": 2.8, "the_guest_lies": "in the site", "formation_energy_eV": {"rev-vdW-DF2": 1.27, "RPBE": 1.2, "BEEF-vdW": 1.24, "r²SCAN+rVV10": 1.29, "range": "0.09 eV, 7% of their mean size", "signs": "agree"}, "energy_over_that_at_4.6_Å_eV": {"rev-vdW-DF2": -0.42, "RPBE": -0.44, "BEEF-vdW": -0.45, "r²SCAN+rVV10": -0.47, "range": "0.05 eV, 11% of their mean size", "signs": "agree"}, "in_rev-vdW-DF2": {"move_off_the_site_Å": 0.28, "height_over_the_clean_face's_outermost_atoms_Å": -3.0, "nearest_neighbours_Å": {"Si": [2.59, 2.63, 2.66, 2.67, 2.69, 2.98, 3.04], "Ti": [2.59, 2.61, 2.63, 2.75, 2.93]}, "bader_charge_e": -0.19, "largest_move_of_a_film_atom_Å": 0.22, "it_and_its_neighbours_Å": "Mo 0.00 0.00 -3.00; Si 1.48 1.99 -2.25; Ti -1.30 2.09 -2.19; Ti 0.87 -1.89 -4.58; Si -0.57 -2.47 -2.31; Ti -1.29 0.57 -5.22; Si -2.66 -0.01 -2.88; Si 1.35 -0.63 -0.79; Si 1.51 0.51 -5.18; Ti -1.26 -0.68 -0.65; Ti 2.93 -0.07 -2.86; Si 0.14 2.56 -4.51; Si -1.88 -1.83 -4.54"}}, {"site_under_the_outermost_atoms_Å": 4.6, "the_guest_lies": "in the site", "formation_energy_eV": {"rev-vdW-DF2": 1.69, "RPBE": 1.64, "BEEF-vdW": 1.69, "r²SCAN+rVV10": 1.76, "range": "0.12 eV, 7% of their mean size", "signs": "agree"}, "in_rev-vdW-DF2": {"move_off_the_site_Å": 0.25, "height_over_the_clean_face's_outermost_atoms_Å": -4.82, "nearest_neighbours_Å": {"Ti": [2.54, 2.55, 2.61, 2.85, 2.9], "Si": [2.61, 2.64, 2.66, 2.72, 2.82, 2.99, 3.02]}, "bader_charge_e": -0.19, "largest_move_of_a_film_atom_Å": 0.13, "it_and_its_neighbours_Å": "Mo 0.00 0.00 -4.82; Ti 0.80 2.38 -5.15; Ti -1.31 -2.16 -5.16; Si 1.45 -2.15 -5.12; Ti -1.35 0.61 -6.97; Si -0.58 1.70 -2.89; Si 1.44 0.65 -6.96; Si -2.71 -0.07 -4.61; Si 1.35 -0.68 -2.44; Ti 2.84 -0.06 -4.61; Ti -1.33 -0.66 -2.34; Si 0.09 -1.47 -7.43; Si -1.95 2.28 -5.13"}}], "run_times": ["rev-vdW-DF2 single points on a crystal at several volumes in VASP, 3 runs (1 to 6 atoms): 353 to 784 s each on 16 vCPUs (AMD EPYC).", "RPBE single points on a crystal at several volumes in VASP, 3 runs (1 to 6 atoms): 23 to 281 s each on 16 vCPUs (AMD EPYC).", "BEEF-vdW single points on a crystal at several volumes in VASP, 3 runs (1 to 6 atoms): 395 to 917 s each on 16 vCPUs (AMD EPYC).", "r²SCAN+rVV10 single points on a crystal at several volumes in VASP, 3 runs (1 to 6 atoms): 94 to 1,004 s each on 16 vCPUs (AMD EPYC).", "a search with the learned potential PET-MAD, 5 runs (60 atoms): 56 to 83 s each on 16 vCPUs (AMD EPYC).", "rev-vdW-DF2 relaxation of a slab in VASP, with the learned potential PET-MAD choosing the steps, 9 runs (60 atoms): 575 to 1,246 s each on 16 vCPUs (AMD EPYC, Intel Xeon).", "rev-vdW-DF2 single point on a slab in VASP, with Bader's charges by critic2, 5 runs (60 atoms): 597 to 1,903 s each on 16 vCPUs (AMD EPYC, Intel Xeon).", "RPBE, BEEF-vdW and r²SCAN+rVV10 single points on a slab in VASP, 5 runs (60 atoms): 2,135 to 9,622 s each on 16 vCPUs (AMD EPYC, Intel Xeon).", "rev-vdW-DF2 test for spin in VASP, 5 runs (60 atoms): 1,262 to 5,290 s each on 16 vCPUs (AMD EPYC, Intel Xeon)."]}